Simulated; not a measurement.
{"formula": "Cu6ZnSn", "space_group": "P-6m2", "property": "electric field gradients and quadrupole couplings", "method": {"name": "r²SCAN", "program": "dft", "known_error": "In our tests on 74 crystals, 83 quadrupole couplings of various elements lay typically 10% from the measured ones, and within 25% four times in five, though small ones can be far off."}, "notes": ["Spin–orbit coupling is left out, which can move the gradients at and beside Sn. In our tests it moved some heavy elements' by next to nothing, and Bi's in Bi₂Se₃ by over half.", "The remaining notes are on the crystal's structure and ground state.", "r²SCAN puts grey tin, the reference for Sn, about 0.1 eV per atom too far below white tin, the metal (against the real difference in Mehl et al., arXiv:2010.07168). So a metal's formation energy can be about 0.1 eV too high for each Sn atom, as our fit to measured intermetallics also finds, with a wide scatter. That changes its energy above the hull only where elemental Sn is a competing phase."], "caution": "Some of these results are doubtful; see the notes after them.", "structure": {"cell": {"a": 5.293, "c": 4.274}, "sites": [["Cu", "3j", 0.5084, 0.4916, 0], ["Cu", "3k", 0.8323, 0.1677, 0.5], ["Zn", "1a", 0, 0, 0], ["Sn", "1d", "1/3", "2/3", 0.5]], "relaxed_in": "r²SCAN", "starting_structure": "a calculated one from the Alexandria database"}, "values": {"sites": null}, "ground_state": {"method": "r²SCAN", "program": "dft", "energy_above_hull_meV_per_atom": 36, "magnetic_order": "none"}, "notes_on_the_results": {"notes": ["The gradients are for atoms at rest. Vzz is the tensor's principal value of largest size, in 10²¹ V/m², and η its asymmetry. C_Q is the size of eQVzz/h, for ⁶³Cu, which has spin 3/2 and Q = −220 mb (Stone, IAEA, INDC(NDS)-0833, 2021). A site's number counts its element's sites in the structure's order. None is given as a value, since a gradient at Cu didn't settle.", "The gradient at Cu1 didn't settle, since its Vzz of about +0.36 changes by 0.09 on a coarser mesh of k-points.", "At Cu2, Vzz = +1.69 at right angles to c (towards a neighbouring Sn) and η = 0.45, so ⁶³Cu has C_Q = 9.00 MHz and its NQR line at 4.65 MHz.", "By Löwdin's projections, Cu2's d orbitals hold 9.79 electrons, and dxy + dx²−y² − (dxz + dyz)/2 − dz² is +0.03, with z along the axis of Vzz. These counts move charge from anions to cations, so they compare only between sites with like neighbours, and to about 0.03 electron. A positive imbalance makes Vzz more positive, but uneven p orbitals, which aren't counted, often outweigh it.", "Vzz at other sites: Zn −0.60, Sn −0.10. Vzz at Sn is unsure, since it changes much with the k-points.", "At another element's site that isn't called unsure, a coarser mesh of k-points may change the gradient by up to a quarter, or by 0.04 × 10²¹ V/m² where it is small."]}, "run_times": {"this_property": ["r²SCAN single point with electric field gradients (8 atoms, 4,864 k-points): 54 s on 16 vCPUs (Intel Xeon).", "r²SCAN single point with electric field gradients (8 atoms, 2,160 k-points): 80 s on 4 vCPUs (Intel Xeon).", "r²SCAN single point (8 atoms, 1,200 k-points): 61 s on 4 vCPUs (Intel Xeon).", "Together these used 24 vCPU-minutes."]}}